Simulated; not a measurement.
{"formula": "MgFe2Pd8", "space_group": "C2/m", "property": "magnetocrystalline anisotropy and orbital moments", "method": {"name": "r²SCAN with spin–orbit coupling, in the projected form, by second variation, summed by tetrahedra", "program": "dft", "known_error": "On 20 ferromagnetic metals in our tests, given their measured structures and orders, it had the measured easy direction for 16 and the anisotropy constant within a factor of two for 10, but another order can reverse its sign. r²SCAN has no unique form for spins that can tilt. On 60 random magnets with small cells, in the DFT code but with smearing, older PAW data and coarser k-meshes, the spin–orbit part in its multicollinear form, which we trust less, differed from the projected form's by a median of 21%, and had the other sign for 6. In the projected form, second variation came within 10% of self-consistent runs for 56 of the 58 of those that had both."}, "notes": ["The anisotropy field is 2K/M, the magnetic hardness is √(K/μ₀M²), and the bound on the energy product is for a coercivity as large as that field.", "The anisotropy is for 0 K, and includes the dipolar energy. We haven't tested the orbital moments against measurements.", "An element's sites are numbered as they come in the structure.", "The remaining notes are on the crystal's structure and ground state.", "r²SCAN puts the magnetic metals Cr, Fe and Co too low in energy beside many of their compounds, so one that has been made can seem unstable, most of all where that element is among its competing phases.", "r²SCAN can give a metal moments that are too large, or that the real one lacks, and can choose the wrong order."], "structure": {"cell": {"a": 13.761, "b": 3.967, "c": 6.173, "beta": 106.55}, "sites": [["Mg", "2a", 0, 0, 0], ["Fe", "4i", 0.276, 0, 0.3479], ["Pd", "4i", 0.1011, 0, 0.4655], ["Pd", "4i", 0.1809, 0, 0.9208], ["Pd", "4i", 0.3536, 0, 0.7949], ["Pd", "4i", 0.4551, 0, 0.2726]], "relaxed_in": "r²SCAN", "starting_structure": "a calculated one from the Alexandria database"}, "values": {"anisotropy_constant_MJ_per_m3": 0.64, "anisotropy_energy_meV_per_magnetic_atom": 0.32, "easy_axis": "b", "hard_axis": "[−0.40 0 1]", "direction_is_clear_of_the_k_point_error": true, "anisotropy_field_T": 2.6, "magnetic_hardness_parameter": 1.47, "bound_on_the_energy_product_kJ_per_m3": 74, "spin_magnetisation_T": 0.61, "orbital_moments_μB": {"spins along b": {"Fe": 0.055, "Pd1": 0.031, "Pd2": 0.025, "Pd3": 0.026, "Pd4": 0.021}, "spins along [0.48 0 1]": {"Fe": 0.061, "Pd1": 0.03, "Pd2": 0.026, "Pd3": 0.022, "Pd4": 0.018}}}, "ground_state": {"method": "r²SCAN", "program": "dft", "energy_above_hull_meV_per_atom": 10, "magnetic_order": "ferromagnetic"}, "notes_on_the_results": {"notes": ["Spin–orbit coupling is added to the collinear state by second variation. In r²SCAN the spin moments within atomic spheres are Fe 3.50, Pd1 0.26, Pd2 0.23, Pd3 0.23, Pd4 0.17 μB.", "The easiest direction is b. Spins along [0.48 0 1] cost 0.324 meV per magnetic atom more, and along [−0.40 0 1], the hardest, 0.343. The barrier between the first two is K = 0.64 MJ/m³, to within about 0.01 from the k-points and how they are summed.", "In meV per magnetic atom, the energy along [0.48 0 1] less that along b is made of +0.269 from spin–orbit coupling in second variation with smearing, +0.007 from removing the smearing and +0.048 from the dipolar fields between the atoms (without a sample's shape). Half the change in each element's spin–orbit energy is Mg +0.000, Fe +0.073, Pd +0.186. That splits what two elements cause together equally between them, and would add up to the first part if second order were exact.", "Orbital moments are means over a site's atoms, projected on orthogonalised (Löwdin) atomic orbitals, in second variation, and positive where parallel to the atom's spin.", "The dipolar part is summed over the spin density of the run without spin–orbit coupling. It leaves out each atom's field on itself, taking an atom to be all the points that lie nearest to it.", "In its projected form, r²SCAN sees the spin density only along the direction that is being tested, so a tilt of the spins away from that direction has no exchange field.", "The finest k-mesh has 2,160 points. The directions' energies are summed on it by tetrahedra, which have no smearing but converge more slowly with the k-mesh. The density, the spin and orbital moments and the elements' shares have a Gaussian smearing of 0.1 eV. The PAW data and the cutoff, of 561 eV, are the defaults of the DFT code."]}, "run_times": {"this_property": ["r²SCAN single point (11 atoms, 270 k-points, spin-polarised): 74 s on 8 vCPUs (Intel Xeon).", "NumPy and SciPy, dipolar sum over the spin density: 8 s on 8 vCPUs (Intel Xeon).", "r²SCAN single point with force-theorem magnetic anisotropy, continued from the converged state (11 atoms, 270 k-points, 2,160-point k-mesh for the non-self-consistent bands, spin-polarised): 12 min on 8 vCPUs (Intel Xeon).", "Together these used 1.7 vCPU-hours."]}}